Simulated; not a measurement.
{"formula": "Al2BiSb", "space_group": "I-42d", "property": "surface energy and band edges", "of": {"face": "(0 0 1)", "termination": "half a plane of Al, with BiSb at 1.56 Å beneath it as cut"}, "method": {"name": "r²SCAN+rVV10 on a slab, with HSE06 for the band edges that are marked so", "program": "dft", "known_error": "In our tests on ten faces, ionisation energies were on average 0.4 eV off in HSE06 and 0.8 in r²SCAN, and up to 1.1 and 1.7 too low (MgO), and seven faces' affinities 0.3 and 0.4 eV off on average, and up to 0.9 and 1.2; the surface energy is untested."}, "notes": ["The band edges are the crystal's own, and leave out the face's states in the gap.", "The cut leaves half of one plane on each side, and a face that ends in a whole plane can have very different values.", "The cut breaks 5.1 Al–Bi (2.74 Å) and 5.1 Al–Sb (2.67 Å) bonds per nm², for the two new faces together.", "The slab is bare and stoichiometric. A learned potential (PET-OMat) chose its cut and starting positions, from which r²SCAN+rVV10 relaxed it, with its middle held. A reconstruction may have been missed.", "The remaining notes are on the crystal's structure and ground state.", "The ground state's two gaps alone don't show whether spin–orbit coupling has inverted the bands.", "Without spin–orbit coupling, the gap in r²SCAN+rVV10 of a compound of Pb, Bi or Po can be far wider than the real one, as it is in PbTe and Bi₂Te₃.", "With spin–orbit coupling a gap in r²SCAN+rVV10 is usually too narrow, unless the bands are inverted, so it needn't be nearer the real one than the gap without."], "caution": "Some of these results are doubtful; see the notes after them.", "values": {"surface_energy_J_per_m2": 0.84, "ionisation_energy_eV": 4.87, "electron_affinity_eV": 3.78, "ionisation_energy_hse06_eV": 4.98, "electron_affinity_hse06_eV": 3.7, "gap_at_face_eV": 0.66, "empty_surface_states_below_conduction_bottom_eV": 0.43, "tensile_surface_stress_averaged_over_directions_N_per_m": 0.4, "outer_atoms_move_out_from_slab_middle_A": {"Al": -1.73}}, "structure": {"cell": {"a": 6.247, "c": 12.489}, "sites": [["Al", "8d", 0.2591, 0.25, 0.125], ["Bi", "4a", 0, 0, 0], ["Sb", "4b", 0, 0, 0.5]], "relaxed_in": "r²SCAN+rVV10", "starting_structure": "a calculated one from the Alexandria database", "slab": {"atoms": 24, "thickness_A": 18.7, "surface_cell": {"a": 6.25, "b": 6.25, "gamma": 90.0}}}, "ground_state": {"method": "r²SCAN+rVV10", "program": "dft", "energy_above_hull_meV_per_atom": 14, "magnetic_order": "none"}, "notes_on_the_results": {"notes": ["Relaxing moves Al atoms by up to 1.7 Å, so the values are of a face that has rearranged, and may no longer end as it was cut.", "The values leave out spin–orbit coupling, which takes the crystal's gap from 1.10 to 0.71 eV, and can move both band edges. If it inverts the bands, the real face may have states that cross the gap."]}, "run_times": {"this_property": ["The learned potential PET-OMat, first guess at the structure, which DFT may not use (8 atoms): 7 s on 4 vCPUs (AMD EPYC).", "The learned potential PET-OMat, screening and relaxations of candidate slabs, 3 runs (at most 128 atoms): from 83 s (1 face) to 4.1 min (13 faces) on 16 vCPUs (AMD EPYC), summing to 7.1 min.", "r²SCAN+rVV10 relaxation in a fixed cell, 11 runs (cell with vacuum): from 13 s (16 atoms, 9 k-points, 8 steps) to 1.7 min (64 atoms, 8 k-points, 8 steps) on 16 vCPUs (AMD EPYC), summing to 9.4 min.", "r²SCAN+rVV10 single point, 20 runs: from 11 s (24 atoms, 9 k-points, cell with vacuum) to 2.0 min (64 atoms, 36 k-points, cell with vacuum) on 16 vCPUs (AMD EPYC), summing to 16 min.", "r²SCAN+rVV10 single point, 6 runs: from 13 s (8 atoms, 128 k-points) to 36 s (16 atoms, 105 k-points) on 4 vCPUs (AMD EPYC), summing to 1.9 min.", "r²SCAN+rVV10 single point with band energies, 4 runs (cell with vacuum): from 34 s (24 atoms, 25 k-points, bands at 16 k-points) to 2.6 min (64 atoms, 15 k-points, bands at 17 k-points) on 16 vCPUs (AMD EPYC), summing to 6.0 min.", "r²SCAN+rVV10 single point with band energies, 2 runs (8 atoms, bands at 1 k-point): 6 s (32 k-points) and 7 s (75 k-points) on 4 vCPUs (AMD EPYC).", "HSE06 single point with band energies (8 atoms, 75 k-points, bands at 3 k-points): 32 s on 16 vCPUs (AMD EPYC).", "HSE06 single point, 5 runs (cell with vacuum): from 26 s (16 atoms, 9 k-points) to 3.1 min (48 atoms, 6 k-points) on 16 vCPUs (AMD EPYC), summing to 8.9 min.", "Together these used 13 vCPU-hours.", "These runs were for 5 cuts of its faces together."]}}